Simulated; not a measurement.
{"formula": "Sc3AuSi3", "space_group": "C2/m", "property": "orbital make-up of the electronic states", "method": {"name": "r²SCAN, with Löwdin's projections of the states", "program": "our DFT code", "known_error": "In our tests on 61 crystals, our DFT code and VASP agreed within 0.05 eV on a centre and 1 point on a share nine times in ten, but another choice of orbitals often changes a share by 10 to 60% of itself, and typically moves a centre by 0.1 eV, or by 0.3 for an early metal's d and 0.7 for a metal's p."}, "notes": ["Our DFT code projects the states on free atoms' orbitals, made orthogonal by Löwdin's method, and our own script averages over energy, so counts and shares are approximate.", "A shell's centre is the mean energy of the middle 80% of its filled states, over all its element's atoms, and its marks are the means around their 10% and 90% points. Its count includes its share of the bonds, so a formally empty shell has one too.", "Energies are from the Fermi level, and states are counted down to −12 eV, or −17 for Sc 3d and Si 3p. A shell may have gaps between its marks, so its centre is a mean and needn't be a level. Weight in a distant band can pull a mark far out, and the centre too.", "Densities of states are of both spins, and are converged to about 5%, except beside narrow peaks and in dips. Those at the Fermi level are averaged over about 0.1 eV, so beside a steep edge they take in its tail.", "The rest of the states lies in shells that aren't named, such as most elements' outer s, or in no orbital, as between the atoms. Most metals' empty p shells aren't projected on, so their neighbours' counts and shares take in part of that weight.", "The d shell of Sc is wide enough to take in part of the neighbours' states, so its weight in the filled states and at the Fermi level can be too high.", "These states are calculated without spin–orbit coupling, which would split Au 5d."], "caution": "The crystal's structure or ground state is in some doubt; see the notes after the results.", "values": {"filled_shells": {"Sc 3d": {"electrons_per_atom": 1.9, "centre_eV": -2.06, "lower_mark_eV": -6.5, "upper_mark_eV": -0.3}, "Au 5d": {"electrons_per_atom": 9.5, "centre_eV": -6.24, "lower_mark_eV": -7.5, "upper_mark_eV": -4.4}, "Si 3p": {"electrons_per_atom": 3.2, "centre_eV": -3.55, "lower_mark_eV": -7.5, "upper_mark_eV": -1.3}}, "states_at_the_fermi_level_per_eV_per_atom": 0.45, "mean_states_per_eV_per_atom_in_ranges_from_the_fermi_level": {"−1.5 to 0 eV": 0.4, "−0.3 to 0 eV": 0.36, "0 to 0.3 eV": 0.64, "0 to 1.5 eV": 0.53}, "shares_at_the_fermi_level_percent": {"Sc 3d": 71, "Si 3p": 15, "Au 5d": 3, "the rest": 12}, "states_at_the_fermi_level_per_eV_per_atom_of_its_element": {"Sc 3d": 0.75, "Au 5d": 0.089, "Si 3p": 0.15}}, "structure": {"cell": {"a": 10.019, "b": 4.086, "c": 13.02, "beta": 109.7}, "sites": [["Sc", "4i", 0.0226, 0, 0.3726], ["Sc", "4i", 0.1054, 0, 0.9261], ["Sc", "4i", 0.2359, 0, 0.2182], ["Au", "4i", 0.2608, 0, 0.6119], ["Si", "4i", 0.3775, 0, 0.4544], ["Si", "4i", 0.3862, 0, 0.9257], ["Si", "4i", 0.4819, 0, 0.7768]], "relaxed_in": "r²SCAN", "starting_structure": "a calculated one from the Alexandria database"}, "ground_state": {"method": "r²SCAN", "program": "our DFT code", "energy_above_hull_meV_per_atom": 28, "magnetic_order": "none"}, "notes_on_the_results": {"notes": ["Within 1.5 eV of the Fermi level the density of states, per eV and atom and averaged over about 0.1 eV, is highest (0.71) at the upper end of that range. Within 1.5 eV of the Fermi level it is lowest (0.30) at −1.45 eV.", "The remaining notes are on the crystal's structure and ground state.", "Another structure of this formula, one built by analogy with a form of Sc₃PtSi₃, in space group Pnma, lies 23 meV per atom below the crystal."]}, "run_times": {"this_property": ["Our DFT code, r²SCAN single point with density of states (14 atoms, 10×10×10 k-mesh, 18×18×18 k-mesh for the density of states): 2.4 min on 16 vCPUs (AMD EPYC)."]}}